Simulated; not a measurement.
{"formula": "CrZn2Al", "space_group": "P4/mmm", "property": "orbital make-up of the electronic states", "method": {"name": "r²SCAN, with Löwdin's projections of the states", "program": "our DFT code", "known_error": "In our tests on 61 crystals, our DFT code and VASP agreed within 0.05 eV on a centre and 1 point on a share nine times in ten, but another choice of orbitals often changes a share by 10 to 60% of itself, and typically moves a centre by 0.1 eV, or by 0.3 for an early metal's d and 0.7 for a metal's p."}, "notes": ["Our DFT code projects the states on free atoms' orbitals, made orthogonal by Löwdin's method, and our own script averages over energy, so counts and shares are approximate.", "A shell's centre is the mean energy of the middle 80% of its filled states, over all its element's atoms, and its marks are the means around their 10% and 90% points. Its count includes its share of the bonds, so a formally empty shell has one too.", "In our tests against measurement (in arXiv:1505.05245 and arXiv:2007.11150), r²SCAN put the d states of Zn and Cd 1.6 to 3.2 eV too high.", "Energies are from the Fermi level, and states are counted down to −17 eV. A shell may have gaps between its marks, so its centre is a mean and needn't be a level. Weight in a distant band can pull a mark far out, and the centre too.", "Densities of states are of both spins, and are converged to about 5%, except beside narrow peaks and in dips. Those at the Fermi level are averaged over about 0.1 eV, so beside a steep edge they take in its tail.", "The rest of the states lies in shells that aren't named, such as most elements' outer s, or in no orbital, as between the atoms. Most metals' empty p shells aren't projected on, so their neighbours' counts and shares take in part of that weight.", "The remaining notes are on the crystal's structure and ground state.", "r²SCAN puts the magnetic metals Cr, Fe and Co too low in energy beside many of their compounds, so one that has been made can seem unstable, most of all where that element is among its competing phases.", "r²SCAN can give a metal moments that are too large, or that the real one lacks, and can choose the wrong order."], "values": {"filled_shells": {"Cr 3d": {"electrons_per_atom": 5.4, "centre_eV": -2.07, "lower_mark_eV": -4.4, "upper_mark_eV": -0.8}, "Zn 3d": {"electrons_per_atom": 9.9, "centre_eV": -7.86, "lower_mark_eV": -8.3, "upper_mark_eV": -7.4}, "Al 3p": {"electrons_per_atom": 3.0, "centre_eV": -3.98, "lower_mark_eV": -8.2, "upper_mark_eV": -0.9}}, "states_at_the_fermi_level_per_eV_per_atom": 0.28, "mean_states_per_eV_per_atom_in_ranges_from_the_fermi_level": {"−1.5 to 0 eV": 0.48, "−0.3 to 0 eV": 0.25, "0 to 0.3 eV": 0.35, "0 to 1.5 eV": 0.39}, "shares_at_the_fermi_level_percent": {"Cr 3d": 46, "Al 3p": 21, "Zn 3d": 2, "the rest": 31}, "states_at_the_fermi_level_per_eV_per_atom_of_its_element": {"Cr 3d": 0.52, "Zn 3d": 0.01, "Al 3p": 0.24}}, "structure": {"cell": {"a": 3.881, "c": 3.761}, "sites": [["Cr", "1a", 0, 0, 0], ["Zn", "2e", 0, 0.5, 0.5], ["Al", "1c", 0.5, 0.5, 0]], "relaxed_in": "r²SCAN", "starting_structure": "a calculated one from the Alexandria database"}, "ground_state": {"method": "r²SCAN", "program": "our DFT code", "energy_above_hull_meV_per_atom": 41, "magnetic_order": "antiferromagnetic"}, "notes_on_the_results": {"notes": ["Within 1.5 eV of the Fermi level the density of states, per eV and atom and averaged over about 0.1 eV, is highest (0.90) at −1.35 eV. Within 1.5 eV of the Fermi level it is lowest (0.24) at −0.20 eV."]}, "run_times": {"this_property": ["Our DFT code, r²SCAN single point with density of states (8 atoms, 405 k-points, 2,601-point k-mesh for the density of states, spin-polarised): 12 s on 16 vCPUs (AMD EPYC)."]}}